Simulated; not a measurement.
{"formula": "La9InAl2", "space_group": "P4/mmm", "property": "plasma frequency and Fermi velocity", "method": {"name": "r²SCAN", "program": "The DFT code and BoltzTraP2 26.3.1", "known_error": "In our tests on 28 metals, its plasma frequencies missed the measured ones by 13% in the median and were mostly too high, most of all in the magnets Fe and FeSn, at 1.7 and 2.6 times the measured."}, "notes": ["BoltzTraP2 interpolated the bands from 13311 irreducible k-points. The sums over the Fermi surface are at 300 K, without spin–orbit coupling. The plasma frequency is Drude's, unscreened. All electrons are taken to have one mean free path λ, which isn't calculated. Correlations that make electrons heavier are left out.", "These are the figures of the magnetic order that is given, and can change much with that order."], "caution": "The crystal's structure or ground state is in some doubt; see the notes after the results.", "structure": {"cell": {"a": 5.016, "c": 15.084}, "sites": [["La", "1a", 0, 0, 0], ["La", "2e", 0, 0.5, 0.5], ["La", "2g", 0, 0, 0.3362], ["La", "4i", 0, 0.5, 0.1714], ["In", "1c", 0.5, 0.5, 0], ["Al", "2h", 0.5, 0.5, 0.3345]], "relaxed_in": "r²SCAN", "starting_structure": "a calculated one from the Alexandria database"}, "values": {"plasma_frequency_eV": 3.5, "rms_fermi_velocity_1e5_m_per_s": 3.22, "resistivity_times_mean_free_path_1e-16_ohm_m2": 14.5, "lowest_plasma_frequency_eV": 3.4, "highest_plasma_frequency_eV": 3.55, "resistivity_times_mean_free_path_along_best_axis_1e-16_ohm_m2": 14.1, "resistivity_times_mean_free_path_along_worst_axis_1e-16_ohm_m2": 15.3, "spin_polarisation_of_current_percent": 1}, "ground_state": {"method": "r²SCAN", "program": "dft", "energy_above_hull_meV_per_atom": 29, "magnetic_order": "ferromagnetic", "kind_of_order_is_decided_in_this_method": false}, "notes_on_the_results": {"notes": ["The plasma frequency is 3.55 eV in the ab plane and 3.40 along c, with a root mean square of 3.50.", "The resistivity times λ is 14.1 × 10⁻¹⁶ Ω m² in the ab plane and 15.3 along c, with a harmonic mean of 14.5.", "The mean plasma frequency is 2.48 eV for the majority spin and 2.47 eV for the minority spin, which add in squares. In these sums the two spins have 0.79 and 0.63 states per eV and atom, with root-mean-square velocities of 3.06 and 3.41 × 10⁵ m/s. With one relaxation time, the current's spin polarisation is 1%, in favour of the majority spin.", "The remaining notes are on the crystal's structure and ground state.", "The magnetic order is undecided, since the lowest states are too close to rank with confidence. DFT often gives a metal weak moments that the real one lacks, so this one's may not be real."]}, "run_times": {"this_property": ["r²SCAN single point with band energies, 41 runs (12 atoms, 256 k-points, spin-polarised): from 53 s (bands at 30 k-points) to 2.3 min (bands at 783 k-points) on 16 vCPUs (AMD EPYC), summing to 75 min.", "BoltzTraP2, band interpolation and Boltzmann transport, 6 runs (12 atoms): from 5 s (24 bands, 30 irreducible k-points) to 60 s (25 bands, 2,464 irreducible k-points) on 4 vCPUs (AMD EPYC), summing to 94 s.", "BoltzTraP2, band interpolation and Boltzmann transport, 2 runs (12 atoms, 25 bands): 5.8 min (6,561 irreducible k-points) and 15 min (13,311 irreducible k-points) on 32 vCPUs (AMD EPYC).", "Together these used 31 vCPU-hours."]}}